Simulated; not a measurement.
{"formula": "BaMg4Zn9", "space_group": "I4/mcm", "property": "optical response and colour of a metal", "method": {"name": "r²SCAN", "program": "dft", "known_error": "In our tests on 21 metals, its reflectance near 633 nm missed the measured one by 4 percentage points in the median, but by 19 to 28 in copper, TiN and AuAl₂, and in an earlier test by 38 in VN."}, "notes": ["The spectrum is that of independent particles, without local fields or spin–orbit coupling. The free electrons' damping isn't calculated, but taken as 0.1 eV. The transitions between bands are smeared by 0.1 eV, and their lifetimes, which would smooth peaks and dips, are left out.", "A reflectance is a flat surface's at normal incidence, and the colour is that of its mirror reflection in daylight. They and ε are means over polarisations. The film is free-standing and has that mean ε, and the sunlight is AM1.5G. The sphere is far smaller than the wavelength, and a value for a range is a mean over photon energy. The dip is the lowest clear local minimum from 390 to 750 nm, and its place is only rough.", "The lowest plasmon is taken as the first energy at which ε₁ rises through zero with an ε₂ under 2, or under 5 if that zero is sharp. The strongest peak of energy loss can lie far higher. Over 8 eV ε₁ often grazes zero, so the plasmon can be many eV wide, and another zero could have counted. Its energy hasn't been tested against measurement."], "values": {"unscreened_plasma_energy_of_free_electrons_eV": 2.94, "least_unscreened_plasma_energy_over_polarisations_eV": 2.8, "polarisation_of_plasmon_and_onset": "along c", "lowest_plasmon_eV": 11.13, "interband_onset_eV": null, "reflectance_percent": {"450 nm": 72, "550 nm": 68, "633 nm": 68, "650 nm": 68}, "permittivity_at_633_nm": {"ε1": -12, "ε2": 28}, "dip_in_reflectance": {"wavelength_nm": 580, "reflectance_percent": 67}, "interband_ε2": {"0.5 eV": 135, "0.75 eV": 85, "1 eV": 56, "1.25 eV": 46, "1.5 eV": 41, "2 eV": 27, "3 eV": 12, "5 eV": 3.0}, "plasmonic_quality_−ε1/ε2_at_633_nm": 0.41, "colour_CIELAB": {"L*": 86, "a*": 0, "b*": -3, "C*": 3}, "sunlight_absorbed_by_an_opaque_piece_percent": 29, "daylight_through_a_10_nm_film_percent": 14, "width_of_hyperbolic_range_eV": 0.0, "absorption_of_a_small_sphere_in_water_um2_per_um3": {"400 to 700 nm": 10, "700 to 1350 nm": 3.3}, "mean_interband_ε2_from_800_to_2500_nm": 66}, "structure": {"cell": {"a": 9.047, "c": 12.546}, "sites": [["Ba", "4a", 0, 0, 0.25], ["Mg", "16l", 0.188, 0.688, 0.126], ["Zn", "4d", 0, 0.5, 0], ["Zn", "16k", 0.0496, 0.2019, 0], ["Zn", "16l", 0.1062, 0.6062, 0.328]], "relaxed_in": "r²SCAN", "starting_structure": "a guess, made by putting other elements into another crystal's structure, and relaxing or resizing it with learned potentials"}, "ground_state": {"method": "r²SCAN", "program": "dft", "energy_above_hull_meV_per_atom": 0, "magnetic_order": "none"}, "notes_on_the_results": {"notes": ["The free electrons' plasma energy is 2.94 eV (2.8 across c and 3.2 along c). The plasmon is given for light polarised along c, where the crystal conducts best. That polarisation's ε₁ first rises through zero at 0.18 eV, but with an ε₂ of 347 that is too damped to count as a plasmon. The lowest zero that is sharp, or has little loss, is the plasmon at 11.13 eV.", "For light polarised along c, the ε₂ of the transitions between bands is already over 1 at 0.3 eV, the lowest energy that is looked at, so no onset is given. A clear window, in which it stays under 1 just above the plasmon, is looked for only where the plasmon lies under 5 eV.", "At 633 nm, depending on the polarisation, it reflects 69% across c and 65% along c, a contrast of 4 points.", "The absorption of a small sphere of it in water has no strong, clear peak between 0.5 and 5 eV, but rises to 126 μm² per μm³ by 5 eV. The sphere's plasmon needs ε₁ near −3.5 and a small ε₂.", "From 0.33 eV to 0.66 eV, ε₁ is negative for one polarisation and positive for another. But to count as hyperbolic it has to be larger in size than ε₂ in both, and no such range is 0.05 eV wide. Within that stretch it comes nearest at 0.44 eV, where ε is 12 + 139i across c and −66 + 215i along c."]}, "run_times": {"this_property": ["r²SCAN single point with independent-particle optics (28 atoms, 5×5×5 k-mesh, 318 bands, k·p interpolation between the k-points): 2.5 min on 16 vCPUs (Intel Xeon)."]}}